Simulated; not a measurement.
{"formula": "Tl3Er2TmTe6", "space_group": "C2/m", "property": "effective masses", "method": {"name": "r²SCAN+rVV10 without spin–orbit coupling or phonons, as the bare bands' conductivity masses, averaged over each edge's carriers at 300 K", "program": "Our DFT code and BoltzTraP2 26.3.1", "known_error": "We have no test with 4f electrons in the core, and in our tests against HSE06 with spin–orbit coupling, r²SCAN's mean masses were 8% off for the electrons of 12 semiconductors and 13% off for the holes of nine, which were mostly too light."}, "notes": ["A carrier's mass is the harmonic mean over directions.", "The distance to the next band is the least at one k-point, among the states within 0.1 eV of the edge.", "Spin–orbit coupling on its heavy atoms can change the masses markedly.", "Real 4f levels, which are left out, can lie within the gap, and then take the place of a band edge.", "Coordinates of k are in the reciprocal axes of the conventional cell.", "The remaining notes are on the crystal's structure and ground state.", "Er and Tm are calculated as trivalent, with their 4f electrons held in the core, so those moments and levels are left out. Their PAW files are pslibrary's, regenerated with an added f projector that was set by agreement with VASP.", "Tm's empty 4f level may really lie below the conduction band, and narrow the gap.", "Without spin–orbit coupling, a narrow gap in r²SCAN+rVV10 of a compound of Sb, Te, Hg or Tl can be too wide as well as too narrow.", "With spin–orbit coupling a gap in r²SCAN+rVV10 is usually too narrow, so it needn't be nearer the real one than the gap without.", "The ground state's values with spin–orbit coupling are our DFT code's without it, plus the changes that VASP finds in r²SCAN, since our DFT code can't add it with our PAW files that hold 4f electrons in the core."], "caution": "The crystal's structure or ground state is in some doubt; see the notes after the results.", "values": {"electron_mass_mₑ": 0.52, "electron_masses_by_direction_mₑ": {"along a": 0.36, "along b": 0.37, "normal to the ab plane": 3.2}, "electron_density_of_states_mass_mₑ": 2.9, "effective_density_of_conduction_states_at_300_K_per_cm3": 1.2e+20, "conduction_bottom_at": "near k = (0.08, 1, −0.16)", "distance_to_the_next_conduction_band_eV": 0.08, "hole_mass_mₑ": 0.22, "hole_masses_by_direction_mₑ": {"normal to the ab plane": 0.15, "along a": 0.28, "along b": 0.28}, "hole_density_of_states_mass_mₑ": 0.22, "effective_density_of_valence_states_at_300_K_per_cm3": 2.6e+18, "valence_top_at": "zone-boundary point k = (0, 0, 0.5)", "distance_to_the_next_valence_band_eV": 0.91}, "structure": {"cell": {"a": 7.56, "b": 13.094, "c": 8.476, "beta": 107.29}, "sites": [["Tl", "2a", 0, 0, 0], ["Tl", "4g", 0, 0.3329, 0], ["Er", "4h", 0, 0.1666, 0.5], ["Tm", "2d", 0, 0.5, 0.5], ["Te", "4i", 0.2387, 0, 0.713], ["Te", "8j", 0.237, 0.3338, 0.7126]], "relaxed_in": "r²SCAN+rVV10", "starting_structure": "a calculated one from the Alexandria database"}, "ground_state": {"method": "r²SCAN+rVV10", "program": "our DFT code", "energy_above_hull_meV_per_atom": 0, "magnetic_order_without_4f_moments": "none"}, "notes_on_the_results": {"notes": ["The remaining notes are on the crystal's structure and ground state.", "The ground state's band edges weren't searched for again with spin–orbit coupling, so its gap with that may be too wide."]}, "run_times": {"this_property": ["Our DFT code, r²SCAN+rVV10 single point with band energies, 6 runs (12 atoms, 63 k-points): from 28 s (bands at 52 k-points) to 98 s (bands at 281 k-points) on 16 vCPUs (Intel Xeon), summing to 5.8 min.", "Our DFT code, r²SCAN+rVV10 single point with band energies (12 atoms, 63 k-points, bands at 1 k-point): 29 s on 4 vCPUs (Intel Xeon).", "BoltzTraP2, band interpolation and Boltzmann transport (12 atoms, 4 bands, 687 irreducible k-points): 25 s on 4 vCPUs (Intel Xeon).", "Together these used 97 vCPU-minutes."]}}